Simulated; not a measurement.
{"formula": "YPt2Ag", "space_group": "I4/mmm", "property": "optical response and colour of a metal", "method": {"name": "r²SCAN", "program": "dft", "known_error": "In our tests on 21 metals, its reflectance near 633 nm missed the measured one by 4 percentage points in the median, but by 19 to 28 in copper, TiN and AuAl₂, and in an earlier test by 38 in VN."}, "notes": ["The spectrum is that of independent particles, without local fields or spin–orbit coupling. The free electrons' damping isn't calculated, but taken as 0.1 eV. The transitions between bands are smeared by 0.1 eV, and their lifetimes, which would smooth peaks and dips, are left out.", "A reflectance is a flat surface's at normal incidence, and the colour is that of its mirror reflection in daylight. They and ε are means over polarisations. The film is free-standing and has that mean ε, and the sunlight is AM1.5G. The sphere is far smaller than the wavelength, and a value for a range is a mean over photon energy.", "r²SCAN puts the filled d bands of Ag too high, so any transitions from them begin too low, in a true metal by some tenths of an eV.", "The lowest plasmon is taken as the first energy at which ε₁ rises through zero with an ε₂ under 2, or under 5 if that zero is sharp. The strongest peak of energy loss can lie far higher. Over 8 eV ε₁ often grazes zero, so the plasmon can be many eV wide, and another zero could have counted. Its energy hasn't been tested against measurement."], "structure": {"cell": {"a": 4.249, "c": 8.028}, "sites": [["Y", "2a", 0, 0, 0], ["Pt", "4d", 0, 0.5, 0.25], ["Ag", "2b", 0, 0, 0.5]], "relaxed_in": "r²SCAN", "starting_structure": "a calculated one from the Alexandria database"}, "values": {"unscreened_plasma_energy_of_free_electrons_eV": 4.95, "polarisation_of_plasmon_and_onset": "none, as they are those of the mean ε", "lowest_plasmon_eV": 12.19, "interband_onset_eV": 0.47, "reflectance_percent": {"450 nm": 54, "550 nm": 58, "633 nm": 57, "650 nm": 57}, "permittivity_at_633_nm": {"ε1": 3.5, "ε2": 26}, "interband_ε2": {"0.5 eV": 1.5, "0.75 eV": 9.5, "1 eV": 14, "1.25 eV": 24, "1.5 eV": 27, "2 eV": 26, "3 eV": 13, "5 eV": 7.6}, "colour_CIELAB": {"L*": 81, "a*": -1, "b*": 4, "C*": 4}, "sunlight_absorbed_by_an_opaque_piece_percent": 44, "daylight_through_a_10_nm_film_percent": 18, "width_of_hyperbolic_range_eV": 0.0, "absorption_of_a_small_sphere_in_water_um2_per_um3": {"400 to 700 nm": 14, "700 to 1350 nm": 4.6}, "mean_interband_ε2_from_800_to_2500_nm": 16}, "ground_state": {"method": "r²SCAN", "program": "dft", "energy_above_hull_meV_per_atom": 96, "magnetic_order": "none"}, "notes_on_the_results": {"notes": ["The free electrons' plasma energy is 4.95 eV (5.0 across c and 4.9 along c). The mean ε₁ first rises through zero at 0.86 eV, but with an ε₂ of 16 that is too damped to count as a plasmon. The lowest zero that is sharp, or has little loss, is the plasmon at 12.19 eV.", "Up to 8 eV, the mean ε₂ of the transitions between bands has local peaks of 27 at 1.5 eV and 7.9 at 6.2 eV. It first reaches 1 at 0.47 eV. A clear window, in which it stays under 1 just above the plasmon, is looked for only where the plasmon lies under 5 eV.", "At 633 nm, by axis, ε is −2.8 + 29i across c and 16 + 21i along c. Depending on the polarisation, it reflects 61% across c and 50% along c, a contrast of 11 points.", "The absorption of a small sphere of it in water has no strong, clear peak between 0.5 and 5 eV, but rises to 62 μm² per μm³ by 5 eV. The sphere's plasmon needs ε₁ near −3.5 and a small ε₂.", "From 2.68 eV to 3.47 eV, ε₁ is negative for one polarisation and positive for another, and that is the widest of several such stretches. But to count as hyperbolic it has to be larger in size than ε₂ in both, and no such range is 0.05 eV wide. Within that stretch it comes nearest at 3.12 eV, where ε is −3.8 + 12i across c and 3.1 + 14i along c."]}, "run_times": {"this_property": ["r²SCAN single point with independent-particle optics (4 atoms, 800 k-points, 400-point k-mesh for the optics, 71 bands, k·p interpolation between the k-points): 39 s on 4 vCPUs (Intel Xeon)."]}}